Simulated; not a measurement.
{"formula": "Bi2TeO6", "space_group": "Cmce", "property": "core-level shift in X-ray photoemission", "of": {"line": "Te 3d", "reference": "NiTe₂, in space group 164"}, "method": {"name": "r²SCAN without spin–orbit coupling, with a core electron taken out of one atom in a supercell of 108 atoms, and the valence electrons relaxed (ΔSCF). Our own script subtracts the reference crystal's result", "program": "VASP 6.6.1, with our DFT code and pydefect 0.10.1 for a charged supercell's images", "known_error": "In our tests on 16 lines of oxides with a gap, 11 shifts were 0.4 to 1.5 eV above the measured ones, by 1.1 on average, and the others, which were Ti's and those of the narrow-gap Bi₂O₂Se, were up to 0.8 below them."}, "notes": ["The hole leaves the supercell charged. The screening part includes a correction of +0.33 eV for its periodic images, with the electrons' permittivity of 5.2 to 5.7 that our DFT code gives in r²SCAN.", "Counted from the valence band's top, as the known error's measurements of such crystals are too, a shift tells as much of that top as of the atom's charge. Counted from the Fermi level, as most spectra are, the line would lie higher by up to that top's real distance from the conduction band. The top is r²SCAN's, whose error differs between kinds of state, so a small shift between two crystals with unlike tops may be the functional's.", "A positive shift is a higher binding energy than the reference's. The initial-state part is from the level's depth in the ground state, and the screening part is positive where the hole is screened less well than in the reference. Satellites, vibrations and surfaces are left out.", "The level's depth is from the crystal's own cell, and the screening part from two runs of the supercell with the same settings, with the hole and without. There the hole's atom is a species of its own, and the others may have softer PAW files.", "The reference was calculated at its measured structure.", "The remaining notes are on the crystal's structure and ground state.", "A real form can lie above another if it is made at high pressure or temperature. DFT can also misrank two forms, as r²SCAN puts rutile above anatase, and hcp Co above bcc."], "structure": {"cell": {"a": 5.387, "b": 16.665, "c": 5.386}, "sites": [["Bi", "8f", 0, 0.1729, 0.4869], ["Te", "4a", 0, 0, 0], ["O", "8e", 0.25, 0.2483, 0.25], ["O", "8e", 0.25, 0.4721, 0.25], ["O", "8f", 0, 0.1094, 0.0778]], "relaxed_in": "r²SCAN", "starting_structure": "a calculated one from the Materials Project"}, "values": {"binding_energy_from_the_valence_band_top_eV": 575.36, "binding_energy_shift_eV": 2.74, "initial_state_part_eV": 1.19, "screening_part_eV": 1.56, "counted_from": "the valence band's top", "reference_counted_from": "the Fermi level"}, "ground_state": {"method": "r²SCAN", "program": "our DFT code", "energy_above_hull_meV_per_atom": 8, "magnetic_order": "none"}, "notes_on_the_results": {"notes": ["The remaining notes are on the crystal's structure and ground state.", "The crystal lies 8 meV per atom above another structure of this formula, one from our own calculations in space group P2_1/c.", "Without spin–orbit coupling, a wide gap in r²SCAN of an oxide of Bi is typically within about 10% of the measured edge of absorption."]}, "run_times": {"this_property": ["Our DFT code, r²SCAN DFPT permittivity and Born charges with their ground state (18 atoms, 72 k-points, 144-point k-mesh for the field's response in a reduced basis): 94 s on 16 vCPUs (AMD EPYC).", "pydefect, image-charge correction: 2 s on 4 vCPUs (AMD EPYC).", "Its runs, timed or not, include those on its reference."]}}